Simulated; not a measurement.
{"formula": "SrMnNb2N4", "space_group": "Cmcm", "property": "Bader charges", "method": {"name": "r²SCAN, with Bader's analysis of the density", "program": "our DFT code", "known_error": "In our tests on over 100 crystals, our DFT code's and VASP's mean charges of an element differed by 0.01 e in the median, and by about 0.3 e at most, in perchlorates, where our DFT code's match a calculation with all the electrons."}, "notes": ["Sites are numbered by element in the order of the structure's list, and are given only where an element's atoms differ by 0.05 e or more.", "A Bader charge is not an oxidation state: in a salt it's usually smaller, and in an alloy it also counts how the atoms share the space.", "Our own script averages the atoms' charges, and gives any maximum of the density on a bond between two like atoms of a non-metal or metalloid to those atoms.", "Electrons between the atoms, as in an electride, count as an atom's unless the density has a maximum there.", "The remaining notes are on the crystal's structure and ground state.", "r²SCAN can give a metal moments that are too large, or that the real one lacks, and can choose the wrong order."], "caution": "The crystal's structure or ground state is in some doubt; see the notes after the results.", "values": {"mean_charges_e": {"Sr": 1.45, "Mn": 1.12, "Nb": 2.05, "N": -1.67}, "charges_of_unlike_sites_e": {"N1": -1.71, "N2": -1.66, "N3": -1.65}, "mean_basin_volumes_Å3": {"Sr": 14.7, "Mn": 8.9, "Nb": 11.3, "N": 12.5}}, "structure": {"cell": {"a": 3.204, "b": 10.977, "c": 10.956}, "sites": [["Sr", "4c", 0, 0.0993, 0.25], ["Mn", "4c", 0, 0.8305, 0.25], ["Nb", "8f", 0, 0.3698, 0.0458], ["N", "4a", 0, 0, 0], ["N", "4c", 0, 0.4262, 0.25], ["N", "8f", 0, 0.2698, 0.6077]], "relaxed_in": "r²SCAN", "starting_structure": "a calculated one from the Alexandria database"}, "ground_state": {"method": "r²SCAN", "program": "our DFT code", "energy_above_hull_meV_per_atom": 83, "magnetic_order": "antiferromagnetic"}, "notes_on_the_results": {"notes": ["The remaining notes are on the crystal's structure and ground state.", "In its magnetic order, a distortion strains the crystal by up to 0.4% and shifts atoms by up to 0.08 Å, which is averaged out in the structure that is given.", "The ground state's bands, in r²SCAN, touch or overlap only slightly, and that functional can close a real gap."]}, "run_times": {"this_property": ["Our DFT code, r²SCAN single point with Bader charges (32 atoms, 240 k-points, spin-polarised): 2.5 min on 16 vCPUs (Intel Xeon)."]}}